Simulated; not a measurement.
{"formula": "AuAsSe", "space_group": "P2_1/c", "property": "spin–orbit splittings at the band edges", "method": {"name": "r²SCAN with spin–orbit coupling", "program": "dft", "known_error": "In our tests on 11 semiconductors with no atom heavier than tellurium, r²SCAN's split-off energies were typically 5% under the measured ones (in Carrier and Wei, arXiv:cond-mat/0403409), while its gaps are usually too narrow, and its spin splittings have had only one test against measurement (Sakano et al., arXiv:1205.3005)."}, "notes": ["The bands, and so the gap, were made self-consistent with spin–orbit coupling, with no atom moved.", "The crystal has an inversion, which with time reversal keeps every level twofold, so no band's spins are split.", "Coordinates of k are in the reciprocal axes of the conventional cell.", "The remaining notes are on the crystal's structure and ground state.", "The crystal lies 21 meV per atom above another structure of this formula, one from our own calculations in space group Pbca."], "caution": "The crystal's structure or ground state is in some doubt; see the notes after the results.", "structure": {"cell": {"a": 5.953, "b": 8.196, "c": 5.944, "beta": 99.18}, "sites": [["Au", "4e", 0.2458, 0.0046, 0.2429], ["As", "4e", 0.3613, 0.1008, 0.6404], ["Se", "4e", 0.1704, 0.6044, 0.3292]], "relaxed_in": "r²SCAN+rVV10", "starting_structure": "a guess, made by putting other elements into another crystal's structure, and relaxing or resizing it with learned potentials"}, "values": {"r²SCAN_gap_without_the_coupling_eV": 0.15, "r²SCAN_gap_with_the_coupling_eV": 0.16, "valence_top_at": "near k = (0.32, 0, −0.31)", "conduction_bottom_at": "near k = (0.35, 0, 0.32)", "valence_spin_splitting_meV": 0, "valence_spin_splitting_coefficient_α_eV_Å": 0, "conduction_spin_splitting_meV": 0, "conduction_spin_splitting_coefficient_α_eV_Å": 0}, "ground_state": {"method": "r²SCAN+rVV10", "program": "dft", "energy_above_hull_meV_per_atom": 21, "magnetic_order": "none"}, "notes_on_the_results": {"notes": ["Without the coupling, neither edge is a threefold level that lies clear of the other bands, so no split-off energy is given.", "The remaining notes are on the crystal's structure and ground state.", "In r²SCAN+rVV10, a gap as narrow as this crystal's is often half the real one, or less."]}, "run_times": {"this_property": ["r²SCAN single point, 2 runs (12 atoms): 10 s (36 k-points) and 25 s (150 k-points) on 4 vCPUs (AMD EPYC).", "r²SCAN single point with band energies, 3 runs (12 atoms, 90 k-points): from 10 s (bands at 35 k-points) to 14 s (bands at 160 k-points) on 16 vCPUs (AMD EPYC), summing to 35 s.", "r²SCAN+SOC single point with band energies (12 atoms, 60 k-points, with a search for the band edges over many further k-points): 26 s on 16 vCPUs (AMD EPYC).", "Together these used 19 vCPU-minutes."]}}